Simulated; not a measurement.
{"formula": "LaSbO4", "space_group": "I4_1/a", "property": "band gap", "method": {"name": "HSE06, without phonons or spin–orbit coupling, but for the values that name the coupling", "program": "dft", "known_error": "In our tests on crystals other than halides to which it gave 4 to 6 eV, HSE06 missed 14 measured band gaps by 0.4 eV on average, nearly always too narrow, and 28 edges of absorption by as much, either way."}, "notes": ["The change that spin–orbit coupling makes to the gap is from HSE06 made self-consistent with it."], "caution": "The crystal's structure or ground state is in some doubt; see the notes after the results.", "values": {"band_gap_eV": 4.59, "gap_type": "direct", "valence_top_at": "Γ", "conduction_bottom_at": "Γ", "least_direct_gap_eV": 4.59, "band_gap_with_spin_orbit_eV": 4.58, "least_direct_gap_with_spin_orbit_eV": 4.58}, "structure": {"origin_choice": 2, "cell": {"a": 5.425, "c": 11.72}, "sites": [["La", "4a", 0, 0.25, 0.125], ["Sb", "4b", 0, 0.25, 0.625], ["O", "16f", 0.1647, 0.0039, 0.7102]], "relaxed_in": "r²SCAN", "starting_structure": "a calculated one from the Alexandria database"}, "ground_state": {"method": "r²SCAN", "program": "dft", "energy_above_hull_meV_per_atom": 52, "band_gap_eV": 3.49, "band_gap_with_spin_orbit_eV": 3.49, "magnetic_order": "none"}, "notes_on_the_results": {"notes": ["The remaining notes are on the crystal's structure and ground state.", "The crystal lies 52 meV per atom above another structure of this formula, one from the Materials Project in space group P2_1/c."]}, "run_times": {"this_property": ["HSE06 single point with band energies, 2 runs (12 atoms): 8 s (3×3×3 k-mesh, bands at 1 k-point) and 22 s (32 k-points, bands at 3 k-points) on 16 vCPUs (Intel Xeon).", "HSE06+SOC single point with band energies (12 atoms, 3×3×3 k-mesh, bands at 1 k-point): 68 s on 16 vCPUs (Intel Xeon).", "Together these used 26 vCPU-minutes."]}}